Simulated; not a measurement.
{"formula": "AgInSeS", "space_group": "Cc", "property": "vacancy", "of": {"defect": "S vacancy", "charge": 0}, "method": {"name": "r²SCAN+rVV10 supercell, relaxed in a fixed cell", "program": "dft", "known_error": "In 25 pure metals the vacancy's energy was 0.3 eV from the measured one on average and up to 1.1 eV off, and five vacancies other than O's in compounds with a gap were 0.2 to 1.1 eV too low; no alloy or metallic compound was checked, and of magnetic compounds only two oxides, whose O vacancies were 0.3 and 0.9 eV too high."}, "notes": ["It is in a supercell of 64 atoms that repeats every 12.0 Å.", "In the compound the chemical potential of S is at most its element's, and wherever it is lower, the vacancy costs less by as much.", "Only the neutral defect was calculated, though in a crystal with a gap a charged one may cost less.", "The remaining notes are on the crystal's structure and ground state.", "r²SCAN+rVV10 puts Cu's and Ag's filled d levels too high, so such a compound's gap is typically 0.6 to 1.1 eV too narrow, and can close."], "structure": {"cell": {"a": 8.453, "b": 8.481, "c": 7.111, "beta": 126.01}, "sites": [["Ag", "4a", 0, 0.1519, 0], ["In", "4a", 0.0113, 0.3753, 0.504], ["Se", "4a", 0.1328, 0.1187, 0.746], ["S", "4a", 0.1329, 0.3884, 0.2602]], "relaxed_in": "r²SCAN+rVV10", "starting_structure": "a calculated one from the Open Quantum Materials Database"}, "values": {"formation_energy_with_its_atom_put_in_its_element_eV": 1.97, "the_same_with_no_atom_moved_eV": 3.28, "element_as": "orthorhombic S₈ (space group Fddd)", "change_of_net_moment_muB": 0.0}, "ground_state": {"method": "r²SCAN+rVV10", "program": "dft", "energy_above_hull_meV_per_atom": 5, "magnetic_order": "none"}, "notes_on_the_results": {"notes": ["Relaxing moves the nearest atoms: 2 In by 0.45 Å inwards on average; 2 Ag by 0.75 to 0.89 Å inwards. The distances that shorten by 0.4 Å or more, to under 3.6 Å, are 1 Ag–Ag from 3.95 to 2.78 Å, 2 Ag–In from 4.01 to 2.99 Å, 2 Ag–In from 4.19 to 3.00 Å and 1 In–In from 4.14 to 3.56 Å.", "The crystal's gap in r²SCAN+rVV10 is 0.61 eV, and the vacancy leaves no level deep in it, and no free electrons or holes. Its filled levels lie in the valence band or near it, so any electrons that it frees lie that low, which doesn't rule out a deep donor.", "A learned potential (PET-OMat) gave DFT its first guess. It also pushed the atoms around this vacancy to look for other minima, and the lowest that it reached in that way led DFT to the same energy as another starting structure. From the undistorted crystal, DFT reached the same energy."]}, "run_times": {"this_property": ["The learned potential PET-OMat, relaxations of a supercell with a vacancy (63 atoms, 1 defect position): 54 s on 16 vCPUs (AMD EPYC).", "r²SCAN+rVV10 relaxation in a fixed cell, 4 runs (9 k-points): from 75 s (64 atoms, 5 steps) to 3.6 min (63 atoms, 14 steps) on 16 vCPUs (AMD EPYC), summing to 7.8 min.", "r²SCAN+rVV10 single point, 8 runs (63 atoms): from 53 s (9 k-points, spin-polarised) to 1.9 min (32 k-points) on 16 vCPUs (AMD EPYC), summing to 10 min.", "r²SCAN+rVV10 single point (8 atoms, 72 k-points): 10 s on 4 vCPUs (AMD EPYC).", "Together these used 5.1 vCPU-hours.", "Its runs, timed or not, include those on the perfect crystal, but not any shared ones behind its element's energy."]}}